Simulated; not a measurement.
{"formula": "Y6FeSi2S14", "space_group": "P3", "property": "effective masses", "method": {"name": "r²SCAN without spin–orbit coupling or phonons, as the bare bands' conductivity masses, averaged over each edge's carriers at 300 K", "program": "The DFT code and BoltzTraP2 26.3.1", "known_error": "We have no test on magnets or on bands as narrow as its electrons' and holes', whose masses depend strongly on the functional, and whose real carriers often hop as small polarons."}, "notes": ["A carrier's mass is the harmonic mean over directions.", "The distance to the next band is the least at one k-point, among the states within 0.1 eV of the edge.", "The masses are averaged over magnetic domains.", "The moments are held in their order, which a real crystal may have lost at 300 K. Another order, even of nearly the same energy, can halve or double a heavy mass.", "Values are capped at 50 mₑ. A heavier mass is only rough, and the interpolation's noise can make it far too light.", "The remaining notes are on the crystal's structure and ground state.", "r²SCAN can choose the wrong magnetic order, or give one to a crystal that really has none."], "caution": "Some of these results are doubtful; see the notes after them.", "structure": {"cell": {"a": 9.82, "c": 5.695}, "sites": [["Y", "3d", 0.1311, 0.358, 0], ["Y", "3d", 0.356, 0.2253, 0.4982], ["Fe", "1a", 0, 0, 0.7859], ["Si", "1b", "1/3", "2/3", 0.4159], ["Si", "1c", "2/3", "1/3", 0.9094], ["S", "1b", "1/3", "2/3", 0.7841], ["S", "1c", "2/3", "1/3", 0.278], ["S", "3d", 0.0927, 0.2463, 0.5449], ["S", "3d", 0.1057, 0.5832, 0.2678], ["S", "3d", 0.2478, 0.1568, 0.0244], ["S", "3d", 0.5233, 0.1057, 0.7617]], "relaxed_in": "r²SCAN", "starting_structure": "a calculated one from the Materials Project"}, "values": {"electron_mass_mₑ": 34, "electron_masses_by_direction_mₑ": {"in the ab plane": 28, "along c": "over 50"}, "electron_density_of_states_mass_mₑ": 9.2, "effective_density_of_conduction_states_at_300_K_per_cm3": 7e+20, "distance_to_the_next_conduction_band_of_its_spin_eV": 0.23, "hole_mass_mₑ": "over 50", "hole_masses_by_direction_mₑ": {"in the ab plane": "over 50", "along c": 32}, "hole_density_of_states_mass_mₑ": 12, "effective_density_of_valence_states_at_300_K_per_cm3": 9.8e+20, "distance_to_the_next_valence_band_of_its_spin_eV": 0.56}, "ground_state": {"method": "r²SCAN", "program": "dft", "energy_above_hull_meV_per_atom": 0, "magnetic_order": "antiferromagnetic", "kind_of_order_is_decided_in_this_method": false}, "notes_on_the_results": {"notes": ["Electrons: 27.8 mₑ in the ab plane and 58 along c, with a harmonic mean of 33.6. Their density-of-states mass, with all bands and valleys, is 9.17 mₑ. At the edge's own wavevector, the next band of its spin lies 0.31 eV higher. Among the states within 0.1 eV of the edge, that vertical distance falls to about 0.23 eV.", "Holes: 70 mₑ in the ab plane and 32.1 along c, with a harmonic mean of 50. Their density-of-states mass, with all bands and valleys, is 11.5 mₑ. At the edge's own wavevector, the next band of its spin lies 0.69 eV lower. Among the states within 0.1 eV of the edge, that vertical distance falls to about 0.56 eV.", "The gap of these bands, 0.98 eV, is well under HSE06's, 2.80, but HSE06 can overstate the gaps of such compounds, so either may be the nearer.", "The magnetic cell is twice as large as the crystal's primitive cell. That folds the bands, so the next band can be the same one, brought from another wavevector.", "The remaining notes are on the crystal's structure and ground state.", "The magnetic order is undecided, since the lowest states are too close to rank with confidence.", "A distortion to a lower symmetry strains the crystal by up to 0.4% and shifts atoms by up to 0.04 Å, which is averaged out in the structure that is given.", "Without a U, the gap in r²SCAN of a compound with moments on an open d shell can be several times too narrow."]}, "run_times": {"this_property": ["r²SCAN single point with band energies, 5 runs (46 atoms, 48 k-points, spin-polarised): from 1.9 min (bands at 1 k-point) to 10 min (bands at 320 k-points) on 16 vCPUs (AMD EPYC), summing to 29 min.", "BoltzTraP2, band interpolation and Boltzmann transport (46 atoms, 6 bands, 45 irreducible k-points): 3 s on 4 vCPUs (AMD EPYC).", "Together these used 7.8 vCPU-hours."]}}